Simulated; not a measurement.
{"formula": "Sc2W3O12", "space_group": "Pbcn", "property": "point defect", "of": {"defect": "V on Sc's site"}, "method": {"name": "r²SCAN supercell at one k-point, searched from several starting structures in PBEsol, corrected for its size, and set against HSE06's band edges", "program": "VASP 6.6.1, with our DFT code for the band edges and the permittivity, and pydefect 0.10.1 for the correction", "known_error": "Twenty-nine levels of Ti to Cu, nearly all in tetrahedral semiconductors, were 0.2 eV from measured ones on average, but both in gaps of over 3.5 eV were 0.8 too high; formation energies were 0.5 eV off for Schottky and Frenkel pairs, nearly all in halides, and a like calculation of neutral oxygen vacancies was 0.8 eV off."}, "notes": ["Charges from +2 to −4 were calculated, in a supercell of 68 atoms whose images lie 9.6 Å apart. There, at one mean-value k-point, away from Γ, VASP relaxed 36 defect structures with PBEsol, and then, with r²SCAN, the best at each charge that the defect held. A relaxation stops, often at its first step in the second functional, once it is predicted to gain under 4 meV more in the first or 8 meV in the second, and that gain is counted. One that runs out of steps may have up to 50 meV left. The size correction (after Kumagai and Oba) uses a static permittivity of 7.2 to 7.7 by axis.", "Where V has a partly filled d or f shell, its levels are less sure, since r²SCAN misplaces such a shell.", "Only the nearest neighbours are listed, so longer bonds may be left out. In such a compound of W, HSE06's gap may be too wide as well as too narrow, and the levels' depths err with it. The edges' error also passes into the formation energies of charged states, and of those with a shallow or localised carrier.", "The remaining notes are on the crystal's structure and ground state.", "In a wide-gap oxide of Ti, V, Nb, Ta, Mo or W, the gap in r²SCAN is typically 0 to 15% below the measured edge of absorption, by our tests."], "caution": "Some of these results are doubtful; see the notes after them.", "values": {"host_band_gap_eV": 5.75, "stable_charges": [2, 1, 0, -1], "transition_levels": [{"charges": "+2/+1", "above_valence_band_eV": 1.64, "below_conduction_band_eV": 4.11}, {"charges": "+1/0", "above_valence_band_eV": 2.73, "below_conduction_band_eV": 3.02}, {"charges": "0/-1", "above_valence_band_eV": 4.32, "below_conduction_band_eV": 1.42}], "formation_energy_with_fermi_level_at_valence_band_top_eV": {"+2": -3.91, "+1": -2.27, "0": 0.45, "-1": 4.78}, "formation_energy_with_fermi_level_in_mid_gap_eV": 0.45, "growth_for_these_energies": {"favours_the_defect": "most", "chemical_potentials_from_elements_at_0_K_eV": {"V": -3.37, "Sc": -6.44}, "in_equilibrium_with": ["solid WO₃ from the Materials Project", "solid V₂WO₆ from the Materials Project"]}, "unpaired_electrons": {"+2": 0, "+1": 1, "0": 2, "-1": 3}, "capture_of_a_carrier": {"charge_before": 1, "captures": "electron", "zero_phonon_line_eV": 3.02, "relaxation_energy_eV": 0.75, "mean_phonon_energy_meV": 100, "huang_rhys_factor": 7.4, "classical_barrier_to_nonradiative_capture_eV": 1.74, "emission_peak_if_radiative_eV": 2.28, "emission_width_at_300_K_eV": 0.66}}, "structure": {"cell": {"a": 13.365, "b": 9.621, "c": 9.718}, "sites": [["Sc", "8d", 0.119, 0.2493, 0.0342], ["W", "4c", 0, 0.9755, 0.25], ["W", "8d", 0.1444, 0.3959, 0.3809], ["O", "8d", 0.0275, 0.3216, 0.4247], ["O", "8d", 0.0604, 0.1301, 0.8742], ["O", "8d", 0.0904, 0.0828, 0.1689], ["O", "8d", 0.1397, 0.4219, 0.9081], ["O", "8d", 0.1692, 0.3634, 0.2044], ["O", "8d", 0.2392, 0.3212, 0.4853]], "relaxed_in": "r²SCAN", "starting_structure": "a measured one from the Crystallography Open Database"}, "ground_state": {"method": "r²SCAN", "program": "our DFT code", "energy_above_hull_meV_per_atom": 0, "magnetic_order": "none"}, "notes_on_the_results": {"notes": ["Aligned by the mean electrostatic potential, HSE06's valence-band top lies 0.69 eV below r²SCAN's, and its conduction-band bottom 0.50 eV above r²SCAN's, whose gap is 4.56 eV with the supercell's settings. These values leave out spin–orbit coupling, which hardly changes the ground state's gap. Unless it is said below, a deep level stays put while those edges move, so its depth changes by that edge's shift.", "At a charge of +2, it has 6 O at 1.82 to 1.94 Å, where Sc had 6 O at 2.07 to 2.12 Å. At a charge of +1, with one unpaired electron and 86% of the atoms' spin on one V, it has 6 O at 1.86 to 1.95 Å, where Sc had 6 O at 2.07 to 2.12 Å. At a charge of 0, with two unpaired electrons and 87% of the atoms' spin on one V, it has 6 O at 1.98 to 2.01 Å, where Sc had 6 O at 2.07 to 2.12 Å. At a charge of −1, with three unpaired electrons and 77% of the atoms' spin on one V, it has 6 O at 2.04 to 2.07 Å, where Sc had 6 O at 2.07 to 2.12 Å.", "At a charge of +1 the defect can capture an electron from the conduction-band bottom, which frees 3.02 eV. The atoms then move, by 1.5 amu^½ Å in mass-weighted distance, and give 0.75 eV to phonons, so the emission peaks at 2.28 eV. Of that relaxation, 0.32 eV is the correction for the cell's size, mostly for the ions' polarisation beyond it. The motion and its forces are only those within the cell. By the forces that set off that motion, the phonons' mean energy is 100 meV, and so the Huang–Rhys factor is 7.4. That makes the band 0.64 eV wide at half its height in the cold, and 0.66 eV at 300 K. The two states' parabolas cross 1.7 eV up, which is the classical barrier to capture without light. Any error in HSE06's gap passes into these energies. Stiff modes rule the phonons' mean energy, so the Huang–Rhys factor is a lower bound. This isn't the light of a transition within V's own d or f shells, which wasn't calculated. The electron is taken from its band's edge, though by this method it first traps itself in this crystal, by 0.54 eV, which would lower the zero-phonon line by as much. In our tests in GaN, this method's emission peaks were 0.15 to 0.9 eV too low.", "These numbers aren't settled, and are only for information. With the Fermi level at the valence-band top, the formation energy came out at 25.08 eV at a charge of −4.", "With the Fermi level at the valence-band top, the formation energy is 12.18 eV at a charge of −2. By these runs that charge is never stable, and in a larger cell the defect may not keep it.", "O₂ is taken as no richer than at 1000 K and 1 bar, and all else is at 0 K. With the Fermi level less than 2.27 eV above the valence-band top, or less than 0.97 eV below the conduction-band bottom, its energy is below zero, so it would form until it had pushed the Fermi level back."]}, "run_times": {"this_property": ["Our DFT code, r²SCAN single point (68 atoms, 8 k-points): 11 s on 16 vCPUs (AMD EPYC).", "Our DFT code, HSE06 single point with band energies (68 atoms, 4 k-points, bands at 3 k-points): 7.9 min on 32 vCPUs (Intel Xeon).", "Our DFT code, r²SCAN single point with band energies (68 atoms, 3×3×3 k-mesh, bands at 4 k-points): 22 s on 16 vCPUs (AMD EPYC).", "Our DFT code, r²SCAN DFPT Γ-point phonons, permittivity and Born charges with their ground state (68 atoms, 8 k-points, further k-points of its own for the field's response): 5.4 min on 16 vCPUs (AMD EPYC).", "pydefect, finite-size charge corrections, 37 runs: 2 to 3 s each on 4 vCPUs, summing to 76 s.", "Its runs, timed or not, include those on the perfect crystal, and any on an element, but not those behind its hull of competing phases."]}}